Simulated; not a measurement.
{"formula": "Li3La2CeS6", "space_group": "C2/m", "property": "refractive index and optical absorption", "method": {"name": "r²SCAN by independent particles, moved to HSE06's gap, without excitons, local fields, phonons or spin–orbit coupling", "program": "dft", "known_error": "We have no test on magnets, and in our tests on 54 other crystals with direct gaps over 1.2 eV, it missed the refractive index measured below the gap by 3% on average."}, "notes": ["Spin–orbit coupling, which is left out, splits a partly filled f shell, and may change the gap and this spectrum markedly.", "The onsets share the error of HSE06's gap. We have no test on such magnets, and in our tests on 44 magnetic insulators of 3d metals HSE06 missed the measured gap by 0.7 eV on average.", "Coordinates of k are in the reciprocal axes of the conventional cell.", "The remaining notes are on the crystal's structure and ground state.", "r²SCAN leaves the 4f electron of trivalent Ce at the Fermi level, which can make an insulator a metal. A partly filled 4f shell has several states in r²SCAN, and a calculation can end in one that is up to 0.1 eV per atom above the lowest.", "Beside the open 4f shell of trivalent Ce, Eu or Yb, the gap in r²SCAN usually opens at the 4f levels, and was 4 to 8 times too narrow in our tests on five oxides.", "r²SCAN can choose the wrong magnetic order, or give one to a crystal that really has none."], "caution": "Some of these results are doubtful; see the notes after them.", "values": {"refractive_index_at_long_wavelengths": 2.15, "electronic_permittivity": 4.63, "refractive_index_at_589_nm": 2.22, "refractive_index_at_589_nm_by_polarisation": {"perpendicular to the ab plane": 2.15, "along a": 2.25, "along b": 2.25}, "birefringence_at_long_wavelengths": 0.091, "birefringence_at_589_nm": 0.104, "abbe_number": null, "onset_of_direct_absorption_at_1_per_μm_eV": 2.93, "onset_above_band_gap_eV": 0.22, "onset_of_direct_absorption_at_10_per_μm_eV": 5.13, "direct_absorption_at_589_nm_per_μm": 0, "efficiency_of_an_ideal_solar_cell_0.5_μm_thick_by_direct_absorption_percent": 4.9}, "structure": {"cell": {"a": 7.172, "b": 12.439, "c": 6.641, "beta": 110.99}, "sites": [["Li", "2a", 0, 0, 0], ["Li", "4g", 0, 0.3402, 0], ["La", "4h", 0, 0.1672, 0.5], ["Ce", "2d", 0, 0.5, 0.5], ["S", "4i", 0.2549, 0, 0.7563], ["S", "8j", 0.2499, 0.3352, 0.7565]], "relaxed_in": "r²SCAN", "starting_structure": "a calculated one from the Alexandria database"}, "ground_state": {"method": "r²SCAN", "program": "dft", "energy_above_hull_meV_per_atom": 56, "magnetic_order": "ferromagnetic", "kind_of_order_is_decided_in_this_method": false}, "notes_on_the_results": {"notes": ["Every transition is moved up by 2.01 eV, which makes the least direct gap 2.72 eV, as in HSE06. That is also its band gap, to within 0.02 eV.", "The transition across r²SCAN's least direct gap, at the zone-boundary point k = (0, 1, 0), is weak: its Kane energy 2|p|²/m is 0.02 eV, as a mean over polarisations. The first transition at that point whose mean Kane energy is 1 eV or more lies 2.48 eV higher.", "Some polarisation reaches 1 per μm at 2.87 eV, but from 4.21 to 5.03 eV none does, and only at 5.05 eV do they all. The first polarisation lies along b and the last at 4° from a, 90° apart. In between, the strongest absorption falls back to 0.13 per μm, at 4.90 eV.", "Up to 10 eV, the mean ε₂, smoothed by 0.1 eV, has peaks of 0.24 at 3.0 eV, 6.8 at 6.0 eV and 12 at 8.6 eV.", "The mean index rises by 0.0578 from 656 to 486 nm, for an Abbe number of 21.1, which doesn't count, since the crystal absorbs at or near those wavelengths.", "Sunlight (AM1.5G) offers 3.9 mA/cm² above the band gap of 2.71 eV, of which a film 500 nm thick on a mirror, with no reflection at its front, absorbs 2.2. With only the radiative loss of a perfect absorber with that gap, a film's efficiency would be 4.9%. That is as uncertain as the absorption near the edge.", "The shift exceeds the gap that it corrects, so the strength of the absorption near the edge is uncertain. Where that absorption is strong, the index is uncertain too, even at long wavelengths. In a magnet one shift for all transitions is crude, and those within an ion's own shell, which colour many such crystals, are missing. r²SCAN misplaces the f levels of La and Ce, so the transitions from or to them are unreliable.", "A weaker band lies below the main absorption, and the onset at 1 per μm may be either's.", "The remaining notes are on the crystal's structure and ground state.", "The magnetic order is undecided, since the lowest states are too close to rank with confidence."]}, "run_times": {"this_property": ["HSE06 single point with band energies (12 atoms, 24 k-points, bands at 2 k-points, spin-polarised): 3.7 min on 16 vCPUs (Intel Xeon).", "r²SCAN single point with independent-particle optics, 2 runs (12 atoms, 160 k-points, spin-polarised): 81 s (1 k-point for the optics, 54 empty bands) and 14 min (88 empty bands, k·p interpolation between the k-points) on 16 vCPUs (Intel Xeon).", "Together these used 5.0 vCPU-hours."]}}